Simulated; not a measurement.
{"formula": "VMoPt14", "space_group": "P4/mmm", "property": "altermagnetism and spin splitting", "method": {"name": "r²SCAN", "program": "dft", "known_error": "Its classing of a given order agreed with a second analysis for all 137 antiferromagnets in our tests, so it is as sure as the calculated order and structure."}, "notes": ["The values leave out spin–orbit coupling.", "The remaining notes are on the crystal's structure and ground state.", "r²SCAN can give a metal moments that are too large, or that the real one lacks, and can choose the wrong order."], "values": {"is_altermagnet": false, "largest_spin_moment_within_a_sphere_μB": 1.41}, "structure": {"cell": {"a": 5.529, "c": 7.92}, "sites": [["V", "1a", 0, 0, 0], ["Mo", "1c", 0.5, 0.5, 0], ["Pt", "1b", 0, 0, 0.5], ["Pt", "1d", 0.5, 0.5, 0.5], ["Pt", "2e", 0, 0.5, 0.5], ["Pt", "2f", 0, 0.5, 0], ["Pt", "8r", 0.2498, 0.2498, 0.2408]], "relaxed_in": "r²SCAN", "starting_structure": "a calculated one from the Alexandria database"}, "ground_state": {"method": "r²SCAN", "program": "dft", "energy_above_hull_meV_per_atom": 20, "magnetic_order": "antiferromagnetic"}, "notes_on_the_results": {"notes": ["In the calculated order, spins are parallel out to 7.82 Å, and opposed in all of the V–V pairs at 7.92 Å and in all at 9.66 Å. The real crystal's pattern can be another.", "It isn't an altermagnet, since a translation takes one spin's atoms to the other's, which makes the two spins' bands the same at every k-point. None of the orders that were searched is one."]}}